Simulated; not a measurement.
{"formula": "C16H20Mo6N6NiO22", "space_group": "P-1", "property": "refractive index and optical absorption", "method": {"name": "r²SCAN+rVV10 by independent particles, moved to HSE06's gap, without excitons, local fields, phonons or spin–orbit coupling", "program": "dft", "known_error": "We have no test on magnets, and in our tests on 54 other crystals with direct gaps over 1.2 eV, it missed the refractive index measured below the gap by 3% on average."}, "notes": ["In a magnet one shift for all transitions is crude, and those within an ion's own shell, which colour many such crystals, are missing. Local fields would lower the index and the absorption most for light polarised perpendicular to its layers. In our tests on four layered semiconductors, that index less the one within the layers was 0.2 to 0.6 too high, so a large birefringence may be half the real one, and a small one many times too small or of the wrong sign.", "The onsets share the error of HSE06's gap. In our tests on 44 magnetic insulators of 3d metals, HSE06 missed the measured gap, mostly an edge of absorption, by 0.7 eV on average, and was usually too wide.", "Coordinates of k are in the reciprocal axes of the conventional cell.", "The remaining notes are on the crystal's structure and ground state.", "Without a U, the gap in r²SCAN+rVV10 of a compound with moments on an open d shell can be several times too narrow.", "r²SCAN+rVV10 can choose the wrong magnetic order, or give one to a crystal that really has none."], "caution": "The crystal's structure or ground state is in some doubt; see the notes after the results.", "structure": {"cell": {"a": 7.587, "b": 9.98, "c": 10.131, "alpha": 106.48, "beta": 92.34, "gamma": 99.36}, "sites": [["Ni", "1a", 0, 0, 0], ["Mo", "2i", -0.0041, 0.0952, 0.3793], ["Mo", "2i", 0.3049, 0.1949, 0.6426], ["Mo", "2i", 0.5059, 0.9257, 0.6427], ["C", "2i", 0.1597, 0.725, 0.8866], ["C", "2i", 0.1673, 0.6089, 0.3016], ["C", "2i", 0.1832, 0.6451, 0.0681], ["C", "2i", 0.2189, 0.6181, 0.9302], ["C", "2i", 0.2143, 0.5388, 0.3927], ["C", "2i", 0.2225, 0.5723, 0.1677], ["C", "2i", 0.3217, 0.4628, 0.1305], ["C", "2i", 0.368, 0.3984, 0.2266], ["O", "2i", -0.0013, 0.7279, 0.5901], ["O", "2i", 0.0077, 0.0325, 0.2014], ["O", "2i", 0.047, 0.1256, 0.5974], ["O", "2i", 0.2541, 0.9598, 0.6194], ["O", "2i", 0.2578, 0.088, 0.4086], ["O", "2i", 0.2603, 0.1055, 0.0199], ["O", "2i", 0.3181, 0.2372, 0.8203], ["O", "2i", 0.3338, 0.3545, 0.6057], ["O", "2i", 0.4251, 0.7515, 0.6283], ["O", "2i", 0.451, 0.9935, 0.1829], ["O", "2i", 0.4805, 0.8732, 0.4055], ["N", "2i", 0.0912, 0.8121, 0.9895], ["N", "2i", 0.1049, 0.7616, 0.0979], ["N", "2i", 0.3147, 0.438, 0.3542], ["H", "2i", 0.0662, 0.816, 0.1896], ["H", "2i", 0.0893, 0.6918, 0.3369], ["H", "2i", 0.1622, 0.742, 0.7863], ["H", "2i", 0.1757, 0.5616, 0.4968], ["H", "2i", 0.2762, 0.5314, 0.8689], ["H", "2i", 0.2999, 0.1364, 0.9407], ["H", "2i", 0.3471, 0.0547, 0.0483], ["H", "2i", 0.3485, 0.3896, 0.4261], ["H", "2i", 0.3625, 0.4263, 0.0272], ["H", "2i", 0.4475, 0.3158, 0.2063]], "relaxed_in": "r²SCAN+rVV10", "starting_structure": "a measured one from the Crystallography Open Database"}, "values": {"refractive_index_at_long_wavelengths": 2.01, "electronic_permittivity": 4.06, "refractive_index_at_589_nm": 2.09, "refractive_index_at_589_nm_by_polarisation": {"at 34° from a": 1.9, "at 45° from b": 2.13, "at 21° from c": 2.22}, "birefringence_at_long_wavelengths": 0.272, "birefringence_at_589_nm": 0.314, "abbe_number": 18, "onset_of_direct_absorption_at_1_per_μm_eV": 3.57, "onset_above_band_gap_eV": 0.19, "onset_of_direct_absorption_at_10_per_μm_eV": 4.07, "direct_absorption_at_589_nm_per_μm": 0, "efficiency_of_an_ideal_solar_cell_0.5_μm_thick_by_direct_absorption_percent": 1.1}, "ground_state": {"method": "r²SCAN+rVV10", "program": "dft", "energy_above_hull_meV_per_atom": 152, "magnetic_order": "ferromagnetic", "kind_of_order_is_decided_in_this_method": false}, "notes_on_the_results": {"notes": ["Every transition is moved up by 1.11 eV, which makes the least direct gap 3.39 eV, as in HSE06. That is also its band gap, to within 0.02 eV.", "The transition across r²SCAN+rVV10's least direct gap, at the zone-boundary point k = (0.5, −0.5, 0.5), is weak: its Kane energy 2|p|²/m is 0.01 eV, as a mean over polarisations. The first transition at that point whose mean Kane energy is 1 eV or more lies 1.10 eV higher.", "Some polarisation reaches 1 per μm at 3.49 eV, and each has done so by 4.08 eV. But they don't all reach it at once until 4.28 eV.", "Up to 10 eV, the mean ε₂, smoothed by 0.1 eV, has peaks of 3.8 at 4.7 eV, 5.7 at 6.4 eV and 2.9 at 8.5 eV.", "The remaining notes are on the crystal's structure and ground state.", "The magnetic order is undecided, since the lowest states are too close to rank with confidence. The spins lie 7.6 Å or more apart and hardly couple, so they would be paramagnetic at all but the lowest temperatures."]}, "run_times": {"this_property": ["HSE06 single point with band energies (71 atoms, 12 k-points, bands at 7 k-points, spin-polarised): 1.7 min on 32 vCPUs (AMD EPYC).", "r²SCAN+rVV10 single point with independent-particle optics (71 atoms, 72 k-points, 383 bands, k·p interpolation between the k-points, spin-polarised): 5.6 min on 16 vCPUs (AMD EPYC).", "r²SCAN+rVV10 single point with independent-particle optics (71 atoms, 72 k-points, 1 k-point for the optics, 127 empty bands, spin-polarised): 5.2 min on 16 vCPUs (AMD EPYC).", "Together these used 3.8 vCPU-hours."]}}